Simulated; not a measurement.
{"formula": "KTlWF6", "space_group": "P-31c", "property": "magnetic ground state among collinear orders", "method": {"name": "r²SCAN+U (U = 3 eV on W)", "program": "dft", "known_error": "On oxides and halides with a U in our tests, it told rightly whether a magnet has a net moment or is an antiferromagnet in 158 of 184, missed measured ordered moments by 0.3 μB on average, and gave an order to 10 of 11 that really have none. Its competing phases and elements may have used any of our builds. Put on one zero, their energies agreed within 0.13 meV per atom in nine of ten, but about one magnetic run in fifty ended in another state."}, "notes": ["The moments are spins alone, and a site's is that within a sphere whose radius is about 0.4 of its atom's shortest bond. That holds only a third to three quarters of a 4d or 5d ion's spin.", "The values with spin–orbit coupling rest on a further run, with no atom moved and the spins started along c. All the others leave it out.", "The gap in r²SCAN+U may be too narrow, but a U on Mo or W can also open a gap in a crystal that is really a metal.", "The magnetic orders were compared without spin–orbit coupling, which is strong on W, and can change which is lowest."], "caution": "Some of these results are doubtful; see the notes after them.", "structure": {"cell": {"a": 6.399, "c": 9.923}, "sites": [["K", "2c", "1/3", "2/3", 0.25], ["Tl", "2b", 0, 0, 0], ["W", "2d", "2/3", "1/3", 0.25], ["F", "12i", 0.0776, 0.4141, 0.6358]], "relaxed_in": "r²SCAN+U (U = 3 eV on W)", "starting_structure": "a calculated one from the Alexandria database"}, "values": {"magnetic_order": "ferromagnetic", "kind_of_order_is_decided_in_this_method": false, "net_moment_μB_per_formula_unit": 2.0, "magnetisation_T": 0.13, "site_moments_μB": {"W": 0.96, "F": 0.03}, "with_spin_orbit": {"sizes_of_spin_moments_μB": {"W": 0.92}, "net_spin_moment_μB_per_formula_unit": 1.92}, "without_it_on_the_same_k_points": {"sizes_of_spin_moments_μB": {"W": 0.96}, "net_spin_moment_μB_per_formula_unit": 2.0}, "list_of_orders": [{"order": "parallel spins", "energy_meV_per_magnetic_atom": 0}, {"order": "spins opposed in half of the W–W pairs at 6.19 Å and none at 6.40 Å", "energy_meV_per_magnetic_atom": 0.0}, {"order": "spins opposed in all of the W–W pairs at 6.19 Å and none at 6.40 Å", "energy_meV_per_magnetic_atom": 0.0}, {"order": "spins opposed in 1/3 of the W–W pairs at 6.19 Å and 2/3 at 6.40 Å", "energy_meV_per_magnetic_atom": 0.1}]}, "ground_state": {"method": "r²SCAN+U", "program": "dft", "energy_above_hull_meV_per_atom": 34}, "notes_on_the_results": {"notes": ["By their coarse meshes of k-points, the list's energies can be several meV off.", "The lowest orders that were compared lie within 1 meV per magnetic atom of each other, so in this method the crystal would order only below about 10 K, if at all, unless other pairs of spins couple more strongly.", "The lowest calculated mixture of competing phases rests on the fitted energy of W, with which that metal's compounds are usually off by 0.1 eV for each of its atoms, and seldom by over 0.3. Alloys and other metal-rich compounds of W are left out in r²SCAN+U, and one of them might lower the mixture.", "The magnetic order is undecided, since the lowest states are too close to rank with confidence. One of them has opposed spins and no net moment, and the values are for another.", "This is the lowest state found from seven collinear starts. The list's distances and energies, per W, are from rougher runs with fewer k-points, on the structure relaxed from parallel spins. The gap depends on the order: in r²SCAN+U and on the same k-points, another state, with opposed spins and no net moment, has a gap that is 0.14 eV wider. The list leaves out further states, from +0.1 up.", "The electrons with a U may settle in several states, and this is the lowest that a search found in this cell."]}}